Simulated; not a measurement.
{"formula": "Cr4V2O9", "space_group": "P-3c1", "property": "electric field gradients and quadrupole couplings", "method": {"name": "r²SCAN+U (U = 1 eV on Cr and 1 eV on V)", "program": "dft", "known_error": "In our tests on 74 crystals, none a known magnet or with a U, 83 quadrupole couplings lay typically 10% from the measured ones, but small ones can be far off, and in four salts with nearly degenerate d orbitals Fe's Mössbauer splittings were mostly 1.6 to 3 times too large."}, "notes": ["The gradients are for atoms at rest. Vzz is the tensor's principal value of largest size. A coupling is the size of eQVzz/h, for the isotope's tabulated quadrupole moment Q (Stone, IAEA, INDC(NDS)-0833, 2021). A site's number counts its element's sites in the structure's order.", "The gradients are those of the magnetic state, whose order, uneven filling of the orbitals or slight distortion can give a site a gradient or an asymmetry that the structure's symmetry forbids. Where it makes a site's atoms differ, the largest is given. An NQR line leaves out the hyperfine field of that order, which would split it.", "The remaining notes are on the crystal's structure and ground state.", "In our tests on oxides, the gap in r²SCAN with a U missed measured ones by 0.5 eV on average, and was about as often too wide as too narrow.", "r²SCAN+U can choose the wrong magnetic order, or give one to a crystal that really has none."], "caution": "The crystal's structure or ground state is in some doubt; see the notes after the results.", "values": {"sites": {"Cr1": {"Vzz_1e21_V_per_m2": 0.059, "asymmetry": 0.0, "isotope": "53Cr", "quadrupole_coupling_size_MHz": 0.214, "highest_NQR_line_MHz": 0.107}, "Cr2": {"Vzz_1e21_V_per_m2": -0.32, "asymmetry": 0.0, "isotope": "53Cr", "quadrupole_coupling_size_MHz": 1.17, "highest_NQR_line_MHz": 0.584}, "V": {"Vzz_1e21_V_per_m2": 8.44, "asymmetry": 0.0, "Vzz_axis": "along c", "isotope": "51V", "quadrupole_coupling_size_MHz": 10.6, "highest_NQR_line_MHz": 2.27}, "O1": {"Vzz_1e21_V_per_m2": -4.41, "asymmetry": 0.35, "isotope": "17O", "quadrupole_coupling_size_MHz": 2.73, "highest_NQR_line_MHz": 0.8}, "O2": {"Vzz_1e21_V_per_m2": -3.56, "asymmetry": 0.56, "isotope": "17O", "quadrupole_coupling_size_MHz": 2.2, "highest_NQR_line_MHz": 0.626}}}, "structure": {"cell": {"a": 4.987, "c": 13.743}, "sites": [["Cr", "4d", "1/3", "2/3", 0.0134], ["Cr", "4d", "1/3", "2/3", 0.3186], ["V", "4c", 0, 0, 0.1491], ["O", "6f", 0.3064, 0, 0.25], ["O", "12g", 0.0268, 0.3635, 0.9174]], "relaxed_in": "r²SCAN+U (U = 1 eV on Cr and 1 eV on V)", "starting_structure": "a calculated one from the Alexandria database"}, "ground_state": {"method": "r²SCAN+U", "program": "dft", "energy_above_hull_meV_per_atom": 8, "magnetic_order": "antiferromagnetic"}, "notes_on_the_results": {"notes": ["By Löwdin's projections, V's d orbitals hold 3.28 electrons, and dxy + dx²−y² − (dxz + dyz)/2 − dz² is +0.51, with z along the axis of Vzz. These counts move charge from anions to cations, so they compare only between sites with like neighbours, and to about 0.03 electron. A positive imbalance makes Vzz more positive, but uneven p orbitals, which aren't counted, often outweigh it.", "The remaining notes are on the crystal's structure and ground state.", "The electrons with a U may settle in several states, and this is the lowest that a search found in this cell."]}, "run_times": {"this_property": ["r²SCAN+U single point with electric field gradients (30 atoms, 144 k-points, spin-polarised): 38 s on 16 vCPUs (AMD EPYC).", "r²SCAN+U single point (30 atoms, 144 k-points, spin-polarised): 29 s on 16 vCPUs (AMD EPYC).", "Together these used 18 vCPU-minutes."]}}